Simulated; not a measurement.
{"molecule": "Si(NMe2)", "what": "The cross section and rate for the ionisation of (dimethylamido)silicon by electrons, with its polarisability, in the gas", "formula": "C2H6NSi", "ligands": {"NMe2": "dimethylamido"}, "about": "Each species is calculated as one molecule in vacuum, in its lowest form found. Molecules are chosen to fill series, and some have never been made.", "series": ["The ions of M(NMe2), in the gas", "The ions of SiX, in the gas", "The ions of SiHₙ(NMe2), in the gas", "The ions of SiMeₙ(NMe2), in the gas", "The ions of SiFₙ(NMe2), in the gas", "The ions of SiClₙ(NMe2), in the gas", "The ions of Si(NMe2)ₙ, in the gas", "The ions of Si(NMe2)(OMe)ₙ, in the gas"], "method": {"structure": "The lowest form found of the neutral, a doublet, from starts that the learned potential OrbMol-v2 proposed. It was relaxed in ωB97X-D3(BJ), in PySCF.", "cross_section": "The binary-encounter-Bethe (BEB) model of Kim and Rudd (Phys. Rev. A 50, 3954), a formula with no fitted constant, on the binding and kinetic energies of Hartree–Fock orbitals from PySCF 2.15.1. Those are in def2-TZVP. The level with the largest share (96%) of the orbital that ωB97X-D3(BJ)'s ion lacks is moved to ωB97M-V's vertical ionisation energy, as is any that lies above that, and the others keep Hartree–Fock's energies, which are often too deep. The rates depend strongly on those levels, so they're rougher than the peak. It's the total over all the ions that a collision gives, but leaves out excitation followed by autoionisation. Orbitals of like energies are listed together. Atoms beyond Ne have that basis uncontracted, and SBKJC core potentials, after Huo and Kim (Chem. Phys. Lett. 319, 576). Ionisation from those cores is left out.", "on_G₀W₀'s_levels": "The same sum, on ωB97X-D3(BJ)'s orbitals in that basis, with their binding energies from PySCF's G₀W₀ (density-fitted, by analytic continuation), and with no level moved. Each estimates a band of the photoelectron spectrum, without spin–orbit coupling, though beyond about 20 eV a real band often breaks up into satellites. Levels that DFT puts deeper than 40 eV only keep DFT's energies, and are marked so. A level's make-up is Löwdin's, in the free atoms' orbitals. Each spin has levels of its own, which only roughly stand for the ion's multiplets.", "dipole_and_polarisability": "ωB97M-V without its VV10 term, in PySCF, with all electrons in x2c-TZVPPall and diffuse functions. The polarisability is the electronic part alone, from the dipole in small static fields."}, "checks_against_measurements": ["On 13 measured peak cross sections of main-group molecules (etchants, CO2 and halides of Si, Ga, Ge and Sn), BEB on Hartree–Fock's levels is off by a mean of 1.54 Å² (20.6%), and it misses the limits that were set beforehand (20% in values, 50% in their differences, and 85% of those with the right sign). Its mean signed error is -9.8%, and its largest is 3.71 Å². Its differences between related molecules are 38% off, and 10 of the 11 that are clearly not zero have the right sign. On those 13, BEB on G₀W₀'s levels is off by 22.7%, and misses the limits too. On 7 more (alcohols, oxides of nitrogen and C2H2), which are too few to judge, the two are off by 12.5% and 20.6%, or 16.1% and 19.5% with a rough value for SiMe4.", "The rates, and the cross sections away from the peak, aren't checked.", "On 240 measured photoelectron bands up to 20 eV, of 50 small closed-shell molecules with no metal (matched in order), G₀W₀ is off by a mean of 0.24 eV (1.6%) and at most 1.0 eV, which passes the limit of 3% that was set beforehand. On 58 measured first bands of closed shells, many with heavy atoms, G₀W₀ is off by a mean of 0.15 eV (1.3%) and at most 0.5 eV, which passes the limit of 3% that was set beforehand. Radicals' aren't checked.", "On 16 measured polarisabilities (of hydrides, halides, three metallocenes and OsO4), ωB97M-V is off by a mean of 0.31 Å³ (3.6%), which passes the limit of 6% that was set beforehand, as do its trends. It had no case like this one, so this counts as unchecked."], "vertical_ionisation_energy_eV": {"ωB97M-V": 6.32, "PBE0-D3(BJ)": 6.61, "r²SCAN-D4": 6.65, "B2GP-PLYP-D3(BJ)": 6.43, "CCSD(T)": 6.48}, "Hartree–Fock_orbitals_[binding_eV,kinetic_eV,electrons]": [[7.1, 13.2, 1, "moved to the ionisation energy"], [10.1, 16.8, 1], [10.2, 36.0, 1], [10.4, 38.0, 1], [11.3, 22.8, 1], [14.3, 33.9, 2], [14.7, 29.3, 1], [15.1, 27.2, 3], [16.8, 34.0, 2], [17.2, 26.2, 2], [18.4, 30.0, 1], [18.8, 28.7, 1], [23.6, 37.1, 2], [26.2, 37.1, 2], [32.9, 46.7, 2], [306.3, 435.9, 4], [423.5, 601.9, 2]], "BEB_cross_section_Å²": {"8 eV": 0.56, "10 eV": 1.14, "12 eV": 1.99, "15 eV": 3.24, "20 eV": 5.63, "30 eV": 8.94, "50 eV": 11.3, "70 eV": 11.6, "100 eV": 11.0, "200 eV": 8.42, "500 eV": 4.82, "1000 eV": 2.89}, "its_peak": {"eV": 65, "Å²": 11.6}, "BEB_rate_coefficient_for_Maxwellian_electrons_m³_per_s": {"kT = 2 eV": {"value": 1.4e-15, "with_the_methods'_highest_and_lowest_ionisation_energies": [1.1e-15, 1.4e-15]}, "kT = 3 eV": {"value": 6.2e-15, "with_the_methods'_highest_and_lowest_ionisation_energies": [5.4e-15, 6.2e-15]}, "kT = 5 eV": {"value": 2.6e-14, "with_the_methods'_highest_and_lowest_ionisation_energies": [2.4e-14, 2.6e-14]}, "kT = 10 eV": {"value": 1e-13, "with_the_methods'_highest_and_lowest_ionisation_energies": [9.6e-14, 1e-13]}}, "on_G₀W₀'s_levels": {"G₀W₀_levels_[binding_eV,kinetic_eV,electrons,make-up]": [[6.7, 13.6, 1, "96% Si 3p"], [9.7, 37.2, 2, "62% N 2p"], [10.1, 20.7, 1, "50% Si 3s, 27% Si 3p"], [10.8, 24.7, 1, "41% Si 3s, 24% Si 3p"], [13.5, 34.1, 2, "54% C 2p, 33% H 1s"], [14.0, 26.9, 2, "40% C 2p, 26% H 1s"], [14.3, 28.3, 2, "59% C 2p, 38% H 1s"], [15.7, 35.2, 2, "46% C 2p, 30% N 2p"], [16.0, 26.5, 2, "51% C 2p, 24% H 1s"], [17.0, 29.7, 1, "33% C 2p, 33% N 2p"], [17.2, 29.0, 1, "31% N 2p, 31% C 2p"], [21.0, 37.8, 2, "27% H 1s, 24% C 2s"], [23.3, 38.3, 2, "47% C 2s, 31% H 1s"], [28.2, 47.4, 2, "46% N 2s, 23% C 2s"], [280.3, 435.5, 4, "99% C 1s", "DFT's"], [392.5, 601.4, 2, "100% N 1s", "DFT's"]], "BEB_cross_section_Å²": {"8 eV": 0.371, "10 eV": 0.937, "12 eV": 1.85, "15 eV": 3.25, "20 eV": 5.96, "30 eV": 9.6, "50 eV": 12.2, "70 eV": 12.4, "100 eV": 11.8, "200 eV": 9.0, "500 eV": 5.14, "1000 eV": 3.08}, "its_peak": {"eV": 64, "Å²": 12.5}, "BEB_rate_coefficient_for_Maxwellian_electrons_m³_per_s": {"kT = 2 eV": 1.2e-15, "kT = 3 eV": 5.7e-15, "kT = 5 eV": 2.6e-14, "kT = 10 eV": 1e-13}, "agreement": "Its first level, at 6.70 eV, is 6% above ωB97M-V's vertical ionisation energy. Its peak is 7% above that on Hartree–Fock's levels, and its rate at kT = 3 eV is 8% below theirs."}, "in_ωB97M-V": {"dipole_moment_D": 2.17, "mean_polarisability_Å³": 11.1}, "atoms_in_ωB97X-D3(BJ)_Å": "Si 0.000 0.000 0.000; C -0.308 -1.540 2.309; N 0.258 -1.374 0.975; C 1.070 -2.515 0.570; H -0.905 -0.665 2.569; H -0.950 -2.428 2.349; H 0.486 -1.659 3.055; H 1.905 -2.663 1.266; H 1.473 -2.346 -0.429; H 0.471 -3.433 0.559", "run_times": ["ωB97X-D3(BJ) relaxations of a neutral species, with its vibrations, and its single points in four functionals and with spin–orbit coupling, and its ions at that structure, its Hartree–Fock orbitals and its dipole in small fields, in PySCF (10 atoms): 574 s on 4 vCPUs (AMD EPYC).", "ωB97X-D3(BJ) single points of a neutral and its cation, with the neutral's Hartree–Fock orbitals and G0W0 levels, in PySCF (10 atoms): 30 s on 4 vCPUs (AMD EPYC)."]}